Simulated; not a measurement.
{"formula": "Sc2CoPdC", "space_group": "P4/mmm", "property": "relaxed structure and formation energy", "method": {"name": "r²SCAN", "program": "dft", "known_error": "On magnetic metals in our tests, it missed measured formation enthalpies by 0.08 eV per atom and volumes by 2% on average. Its competing phases and elements may have used any of our builds. Put on one zero, their energies agreed within 0.13 meV per atom in nine of ten, but about one magnetic run in fifty ended in another state."}, "notes": ["A learned potential took the relaxation's first steps, and DFT finished it. No distortion of lower symmetry was looked for, except any that an order of spins or orbitals brings, so the crystal may be unstable against one.", "The hull is built from a list of measured and predicted phases of these elements, in the same method. Most of those were relaxed by a learned potential and then loosely by DFT, which in a few left the potential's cell as it was.", "In our tests the cohesive energies of 22 transition metals missed by 0.4 eV per atom on average, and a compound carries its elements' errors in proportion.", "The states at the Fermi level are averaged over about 0.1 eV.", "Our list of phases has no other structure of this formula, so none was compared.", "r²SCAN puts the magnetic metals Cr, Fe and Co too low in energy beside many of their compounds, so one that has been made can seem unstable, most of all where that element is among its competing phases. In our tests, the formation energies of CoSb, Co₂P, Zr₂Co, HfCo₂, FeGe, FeSi and Cr₃Si lay about 0.1 to 0.2 eV per atom above measured ones, but those of Pt's alloys with Cr or Fe (CrPt₃, FePt, FePt₃ and Fe₃Pt) lay about as far below.", "r²SCAN can give a metal moments that are too large, or that the real one lacks, and can choose the wrong order."], "structure": {"cell": {"a": 4.576, "c": 3.565}, "sites": [["Sc", "2e", 0, 0.5, 0.5], ["Co", "1a", 0, 0, 0], ["Pd", "1c", 0.5, 0.5, 0], ["C", "1b", 0, 0, 0.5]], "relaxed_in": "r²SCAN", "before_relaxation": {"source": "a calculated one from the Alexandria database", "space_group": "P4/mmm", "cell": {"a": 4.597, "c": 3.576}, "sites": [["Sc", "2e", 0, 0.5, 0.5], ["Co", "1a", 0, 0, 0], ["Pd", "1c", 0.5, 0.5, 0], ["C", "1b", 0, 0, 0.5]]}}, "values": {"formation_energy_eV_per_atom": -0.592, "energy_above_hull_meV_per_atom": 26, "cohesive_energy_eV_per_atom": 5.49, "band_gap_eV": 0.0, "states_at_fermi_level_per_eV_per_atom": 0.52, "unenhanced_sommerfeld_coefficient_mJ_per_K2_per_mol_of_atoms": 1.22, "density_g_per_cm3": 5.94, "volume_Å3_per_atom": 14.93, "magnetic_order": "antiferromagnetic", "kind_of_order_is_decided_in_this_method": true, "net_moment_μB_per_formula_unit": 0.0, "dimensions_of_bonding": 3, "is_polar": false, "nearest_neighbours_Å": {"Co–C": 1.78, "Sc–C": 2.29, "Sc–Pd": 2.9}, "neighbours": {"Sc": "2 C at 2.29 Å (180° apart), 4 Co at 2.90 Å, 4 Pd at 2.90 Å and 6 Sc (4 at 3.24 and 2 at 3.57 Å)", "Co": "2 C at 1.78 Å (180° apart), 8 Sc at 2.90 Å and 4 Pd at 3.24 Å", "Pd": "8 Sc at 2.90 Å and 4 Co at 3.24 Å", "C": "2 Co at 1.78 Å (180° apart) and 4 Sc at 2.29 Å [CCo₂Sc₄ octahedron]"}, "shortest_distances_of_other_pairs_Å": {"Co–Co": 3.57, "Pd–Pd": 3.57}, "lowest_mixture_of_other_formulas": [{"formula": "ScPd", "space_group": "Pm-3m", "share_of_atoms": 0.4, "formation_energy_eV_per_atom": -0.908, "structure_is_from": "the Materials Project"}, {"formula": "Sc3CoC4", "space_group": "Immm", "share_of_atoms": 0.4, "formation_energy_eV_per_atom": -0.535, "structure_is_from": "the Materials Project"}, {"formula": "ScCo2", "space_group": "Fd-3m", "share_of_atoms": 0.15, "formation_energy_eV_per_atom": -0.275, "structure_is_from": "the Materials Project"}, {"formula": "Co", "share_of_atoms": 0.05}], "energy_above_that_mixture_meV_per_atom": 26}, "notes_on_the_results": {"notes": ["The formation energy is relative to hcp Sc (ferromagnetic in r²SCAN, unlike the real metal; the moments lower that metal by about 40 meV per Sc atom), ferromagnetic fcc Co (lower in r²SCAN than its usual form), fcc Pd (ferromagnetic in r²SCAN, unlike the real metal; the moments lower that metal by about 10 meV per Pd atom) and graphite."]}, "run_times": {"relaxation_and_ground_state": ["The learned potential PET-OMat, first guess at the structure, which DFT may not use (5 atoms): 9 s on 4 vCPUs (AMD EPYC).", "r²SCAN single point, 15 runs: from 6 s (5 atoms, 588 k-points, light settings) to 33 s (10 atoms, 576 k-points, spin-polarised) on 4 vCPUs (AMD EPYC), summing to 3.7 min.", "r²SCAN single point, 4 runs (20 atoms, spin-polarised, light settings): from 13 s (147 k-points) to 24 s (144 k-points) on 16 vCPUs, summing to 75 s.", "r²SCAN relaxation, 4 runs (5 atoms, 504 k-points, spin-polarised, 5 steps): 20 to 23 s each on 4 vCPUs (AMD EPYC), summing to 87 s.", "r²SCAN relaxation (10 atoms, 256 k-points, spin-polarised, 5 steps): 15 s on 16 vCPUs (AMD EPYC).", "r²SCAN single point (10 atoms, 288 k-points, spin-polarised, light settings): 47 s on 4 vCPUs (AMD EPYC).", "r²SCAN single point with band energies (10 atoms, 576 k-points, bands at 157 k-points, spin-polarised): 17 s on 16 vCPUs (AMD EPYC).", "Together these used 53 vCPU-minutes."]}}